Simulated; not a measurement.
{"formula": "(NHXeSF5)(AsF6)", "space_group": "P-1", "property": "Bader charges", "method": {"name": "r²SCAN+rVV10, with Bader's analysis of the density", "program": "our DFT code", "known_error": "In our tests on over 100 crystals, our DFT code's and VASP's mean charges of an element differed by 0.01 e in the median, and by about 0.3 e at most, in perchlorates, where our DFT code's match a calculation with all the electrons."}, "notes": ["A Bader charge is not an oxidation state: in a salt it's usually smaller, and in an alloy it also counts how the atoms share the space.", "Our own script averages the atoms' charges, and gives any maximum of the density on a bond between two like atoms of a non-metal or metalloid to those atoms.", "The values leave out spin–orbit coupling.", "The remaining notes are on the crystal's structure and ground state.", "In a crystal of molecules, the gap in r²SCAN+rVV10 was typically 35 to 45% narrower than by G₀W₀ in our tests."], "structure": {"cell": {"a": 5.26, "b": 6.991, "c": 11.558, "alpha": 87.66, "beta": 83.33, "gamma": 86.41}, "sites": [["As", "2i", 0.1186, 0.2359, 0.3336], ["N", "2i", 0.4763, 0.3411, 0.7896], ["H", "2i", 0.4435, 0.488, 0.7855], ["Xe", "2i", 0.3903, 0.2649, 0.6275], ["S", "2i", 0.2728, 0.254, 0.9091], ["F", "2i", 0.0171, 0.3096, 0.851], ["F", "2i", 0.1137, 0.002, 0.2922], ["F", "2i", 0.0953, 0.809, 0.5442], ["F", "2i", 0.1303, 0.6891, 0.7458], ["F", "2i", 0.1036, 0.1781, 0.0203], ["F", "2i", 0.1416, 0.4682, 0.3791], ["F", "2i", 0.2604, 0.4612, 0.9621], ["F", "2i", 0.2894, 0.0488, 0.8556], ["F", "2i", 0.3741, 0.1637, 0.4184], ["F", "2i", 0.3457, 0.2812, 0.2163], ["F", "2i", 0.4787, 0.8014, 0.0293]], "relaxed_in": "r²SCAN+rVV10", "starting_structure": "a measured one from the Crystallography Open Database"}, "values": {"mean_charges_e": {"As": 3.26, "N": -0.86, "H": 0.51, "Xe": 0.95, "S": 3.73, "F": -0.69}, "mean_basin_volumes_Å3": {"As": 5.0, "N": 12.5, "H": 2.3, "Xe": 32.0, "S": 3.2, "F": 14.1}}, "ground_state": {"method": "r²SCAN+rVV10", "program": "our DFT code", "energy_above_hull_meV_per_atom": 211, "magnetic_order": "none"}, "notes_on_the_results": {"notes": ["The remaining notes are on the crystal's structure and ground state.", "Its volume ends 5% smaller than in the measured structure from which it began. The calculation leaves out thermal and zero-point expansion."]}, "run_times": {"this_property": ["Our DFT code, r²SCAN+rVV10 single point with Bader charges (32 atoms, 108 k-points): 38 s on 16 vCPUs (AMD EPYC)."]}}